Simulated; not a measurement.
{"formula": "CaMgCu17", "space_group": "R3m", "property": "plasma frequency and Fermi velocity", "method": {"name": "r²SCAN", "program": "The DFT code and BoltzTraP2 26.3.1", "known_error": "In our tests on 28 metals, its plasma frequencies missed the measured ones by 13% in the median and were mostly too high, most of all in the magnets Fe and FeSn, at 1.7 and 2.6 times the measured."}, "notes": ["BoltzTraP2 interpolated the bands from 5253 irreducible k-points. The sums over the Fermi surface are at 300 K, without spin–orbit coupling. The plasma frequency is Drude's, unscreened. All electrons are taken to have one mean free path λ, which isn't calculated. Correlations that make electrons heavier are left out."], "values": {"plasma_frequency_eV": 5.59, "rms_fermi_velocity_1e5_m_per_s": 7.37, "resistivity_times_mean_free_path_1e-16_ohm_m2": 12.3, "lowest_plasma_frequency_eV": 5.53, "highest_plasma_frequency_eV": 5.69, "resistivity_times_mean_free_path_along_best_axis_1e-16_ohm_m2": 12.2, "resistivity_times_mean_free_path_along_worst_axis_1e-16_ohm_m2": 12.5}, "structure": {"cell": {"a": 8.393, "c": 12.291}, "sites": [["Ca", "3a", 0, 0, 0.0007], ["Mg", "3a", 0, 0, 0.3167], ["Cu", "3a", 0, 0, 0.5567], ["Cu", "3a", 0, 0, 0.7524], ["Cu", "9b", 0.1678, 0.8322, 0.4925], ["Cu", "9b", 0.1686, 0.8314, 0.8375], ["Cu", "9b", 0.1701, 0.8299, 0.1451], ["Cu", "18c", 0.0368, 0.3669, 0.3249]], "relaxed_in": "r²SCAN", "starting_structure": "a calculated one from the Alexandria database"}, "ground_state": {"method": "r²SCAN", "program": "dft", "energy_above_hull_meV_per_atom": 41, "magnetic_order": "none"}, "notes_on_the_results": {"notes": ["The plasma frequency is 5.53 eV in the ab plane and 5.69 along c, with a root mean square of 5.59. On their own k-mesh, these sums have 0.29 states per eV and atom at the Fermi level.", "The resistivity times λ is 12.2 × 10⁻¹⁶ Ω m² in the ab plane and 12.5 along c, with a harmonic mean of 12.3."]}, "run_times": {"this_property": ["r²SCAN single point with band energies, 27 runs (19 atoms, 6×6×6 k-mesh): from 31 s (bands at 50 k-points) to 3.5 min (bands at 438 k-points) on 16 vCPUs (Intel Xeon), summing to 57 min.", "BoltzTraP2, band interpolation and Boltzmann transport, 5 runs (19 atoms, 7 bands): from 6 s (50 irreducible k-points) to 37 s (2,128 irreducible k-points) on 4 vCPUs (AMD EPYC), summing to 83 s.", "BoltzTraP2, band interpolation and Boltzmann transport (19 atoms, 7 bands, 5,253 irreducible k-points): 2.3 min on 32 vCPUs (AMD EPYC).", "Together these used 17 vCPU-hours."]}}